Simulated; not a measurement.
{"formula": "CaTi3(BO3)4", "space_group": "C2", "property": "refractive index and optical absorption", "method": {"name": "r²SCAN+U by independent particles, moved to HSE06's gap, without excitons, local fields, phonons or spin–orbit coupling", "program": "dft", "known_error": "We have no test on magnets, and in our tests on 54 other crystals with direct gaps over 1.2 eV, it missed the refractive index measured below the gap by 3% on average."}, "notes": ["HSE06 can hold up moments and open a false gap in a compound that is really a metal, as many with one d electron or a mixed valence are.", "The onsets share the error of HSE06's gap. In our tests on seven magnetic oxides of Ti or V, HSE06's gap was 0.9 to 2.2 eV wider than the measured one.", "The remaining notes are on the crystal's structure and ground state.", "r²SCAN+U can choose the wrong magnetic order, or give one to a crystal that really has none.", "A U can give moments to a compound with one d electron that really has none, as it does the metal SrVO₃, and VO₂, whose ions really pair.", "With a U, an order of the d orbitals can distort a crystal far more than it really does."], "caution": "Some of these results are doubtful; see the notes after them.", "structure": {"cell": {"a": 7.598, "b": 9.569, "c": 6.117, "beta": 112.7}, "sites": [["Ca", "2a", 0, 0, 0], ["Ti", "2a", 0, 0.4435, 0], ["Ti", "4c", 0.2248, 0.7671, 0.5489], ["B", "2b", 0, 0.0457, 0.5], ["B", "2b", 0, 0.4917, 0.5], ["B", "4c", 0.2197, 0.72, 0.0553], ["O", "2b", 0, 0.6331, 0.5], ["O", "2b", 0, 0.9013, 0.5], ["O", "4c", 0.0592, 0.4198, 0.3442], ["O", "4c", 0.0865, 0.1126, 0.3708], ["O", "4c", 0.1702, 0.7973, 0.2076], ["O", "4c", 0.193, 0.5763, 0.0296], ["O", "4c", 0.1973, 0.2854, 0.0829]], "relaxed_in": "r²SCAN+U (U = 1.4 eV on Ti)", "starting_structure": "a calculated one from the Alexandria database"}, "values": {"refractive_index_at_long_wavelengths": 1.96, "electronic_permittivity": 3.86, "refractive_index_at_589_nm": 1.84, "refractive_index_at_589_nm_by_polarisation": {"at 45° from c": 1.72, "along b": 1.87, "at 22° from a": 1.91}, "birefringence_at_long_wavelengths": 0.073, "birefringence_at_589_nm": 0.194, "abbe_number": null, "onset_of_direct_absorption_at_1_per_μm_eV": 1.57, "onset_above_band_gap_eV": 0.0, "onset_of_direct_absorption_at_10_per_μm_eV": 1.62, "direct_absorption_at_589_nm_per_μm": 0, "efficiency_of_an_ideal_solar_cell_0.5_μm_thick_by_direct_absorption_percent": 10.7}, "ground_state": {"method": "r²SCAN+U", "program": "dft", "energy_above_hull_meV_per_atom": 13, "magnetic_order": "antiferromagnetic", "kind_of_order_is_decided_in_this_method": false}, "notes_on_the_results": {"notes": ["Every transition is moved up by 0.84 eV, which makes the least direct gap 1.57 eV, as in HSE06. That is also its band gap.", "The transition across r²SCAN+U's least direct gap is weak: its Kane energy 2|p|²/m is 0.02 eV, as a mean over polarisations. That is summed over the 2 transitions within about 0.03 eV of the lowest. No transition at that point up to 3.0 eV higher has a mean Kane energy of 1 eV. But absorption is strong just above that gap, so the transition across the least direct gap doesn't describe the edge.", "The polarisations' onsets lie close together: their spread, from where one reaches 1 per μm to where all do, is 0.01 eV.", "Up to 9 eV, the mean ε₂, smoothed, has peaks of 2.1 at 1.7 eV and 0.30 at 3.8 eV.", "The mean index rises by 0.2821 from 656 to 486 nm, for an Abbe number of 3.0, which doesn't count, since the crystal absorbs at or near those wavelengths.", "Sunlight (AM1.5G) offers 26.4 mA/cm² above the band gap of 1.57 eV, of which a film 500 nm thick on a mirror, with no reflection at its front, absorbs 9.3. With only the radiative loss of a perfect absorber with that gap, a film's efficiency would be 10.7%. That is as uncertain as the absorption near the edge.", "The shift exceeds the gap that it corrects, so the strength of the absorption near the edge is uncertain. Where that absorption is strong, the index is uncertain too, even at long wavelengths. In a magnet one shift for all transitions is crude, and those within an ion's own shell, which colour many such crystals, are missing.", "The remaining notes are on the crystal's structure and ground state.", "The crystal's relaxation began in space group R32 with 20 atoms in the primitive cell, and didn't keep that symmetry.", "Against the structure on which the magnetic orders were first compared, the lowest one's relaxation shifts atoms by up to 0.10 Å."]}, "run_times": {"this_property": ["HSE06 single point with band energies (40 atoms, 18 k-points, bands at 5 k-points, spin-polarised): 2.7 min on 16 vCPUs (AMD EPYC).", "r²SCAN+U single point with independent-particle optics, 2 runs (40 atoms, 256 k-points, spin-polarised): 5.9 min (1 k-point for the optics, 89 empty bands) and 45 min (139 empty bands) on 16 vCPUs (AMD EPYC).", "Together these used 14 vCPU-hours."]}}